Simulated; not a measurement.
{"formula": "MoNi2Ir", "space_group": "Pnma", "property": "orbital make-up of the electronic states", "method": {"name": "r²SCAN, with Löwdin's projections of the states", "program": "our DFT code", "known_error": "In our tests on 61 crystals, our DFT code and VASP agreed within 0.05 eV on a centre and 1 point on a share nine times in ten, but another choice of orbitals often changes a share by 10 to 60% of itself, and typically moves a centre by 0.1 eV, or by 0.3 for an early metal's d and 0.7 for a metal's p."}, "notes": ["Our DFT code projects the states on free atoms' orbitals, made orthogonal by Löwdin's method, and our own script averages over energy, so counts and shares are approximate.", "A shell's centre is the mean energy of the middle 80% of its filled states, over all its element's atoms, and its marks are the means around their 10% and 90% points. Its count includes its share of the bonds, so a formally empty shell has one too.", "Energies are from the Fermi level, and states are counted down to −12 eV, or −17 for Mo 4d. A shell may have gaps between its marks, so its centre is a mean and needn't be a level. Weight in a distant band can pull a mark far out, and the centre too.", "Densities of states are of both spins, and are converged to about 5%, except beside narrow peaks and in dips. Those at the Fermi level are averaged over about 0.1 eV, so beside a steep edge they take in its tail.", "The rest of the states lies in shells that aren't named, such as most elements' outer s, or in no orbital, as between the atoms. Most metals' empty p shells aren't projected on, so their neighbours' counts and shares take in part of that weight.", "These states are calculated without spin–orbit coupling, which would split Ir 5d."], "values": {"filled_shells": {"Mo 4d": {"electrons_per_atom": 5.3, "centre_eV": -3.53, "lower_mark_eV": -6.0, "upper_mark_eV": -1.0}, "Ni 3d": {"electrons_per_atom": 8.8, "centre_eV": -2.24, "lower_mark_eV": -4.4, "upper_mark_eV": -0.8}, "Ir 5d": {"electrons_per_atom": 7.9, "centre_eV": -3.76, "lower_mark_eV": -5.8, "upper_mark_eV": -1.0}}, "states_at_the_fermi_level_per_eV_per_atom": 0.69, "mean_states_per_eV_per_atom_in_ranges_from_the_fermi_level": {"−1.5 to 0 eV": 1.19, "−0.3 to 0 eV": 0.76, "0 to 0.3 eV": 0.63, "0 to 1.5 eV": 0.83}, "shares_at_the_fermi_level_percent": {"Ni 3d": 45, "Mo 4d": 26, "Ir 5d": 20, "the rest": 10}, "states_at_the_fermi_level_per_eV_per_atom_of_its_element": {"Mo 4d": 0.73, "Ni 3d": 0.62, "Ir 5d": 0.54}}, "structure": {"cell": {"a": 9.198, "b": 4.22, "c": 5.193}, "sites": [["Mo", "4c", 0.0787, 0.25, 0.2502], ["Ni", "4c", 0.0834, 0.25, 0.7404], ["Ni", "4c", 0.3369, 0.25, 0.0058], ["Ir", "4c", 0.3315, 0.25, 0.5017]], "relaxed_in": "r²SCAN", "starting_structure": "a calculated one from the Alexandria database"}, "ground_state": {"method": "r²SCAN", "program": "our DFT code", "energy_above_hull_meV_per_atom": 0, "magnetic_order": "none"}, "notes_on_the_results": {"notes": ["Within 1.5 eV of the Fermi level the density of states, per eV and atom and averaged over about 0.1 eV, is highest (1.98) at −1.40 eV. Within 1.5 eV of the Fermi level it is lowest (0.61) at +0.15 eV."]}, "run_times": {"this_property": ["Our DFT code, r²SCAN single point with density of states (16 atoms, 252 k-points, 1,456-point k-mesh for the density of states): 43 s on 16 vCPUs (AMD EPYC)."]}}